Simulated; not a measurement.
{"material": "amorphous SiO₂/largely crystalline HfO₂ with an oxide layer of 75% In and 25% Lu", "family": "dipole layers between amorphous silica and largely crystalline hafnia", "design": {"dopant": "In", "codopant": "Lu", "share": 25}, "added_cations_1e14_per_cm2": {"In": 5.44, "Lu": 1.81}, "method": "Learned potentials made this structure. NEP89 quenched the two films, and PET-MAD relaxed them, and then, with every mass set to 25 u, melted the middle of the stack at 5000 K, held it at 3200 K for 4.5 ps, cooled it to 1400 K in 9 ps and then to 100 K, and relaxed it. r²SCAN at 500 eV (PAW, Γ point, dipole correction) then relaxed it for up to 12 steps, towards 0.12 eV/Å. Atoms tagged 0 stayed where the potentials put them, and those tagged 2 moved as one body. The undoped stacks' and crystalline oxides' values were calculated beforehand in the DFT code, with the same PAW files. A threshold shift is the vacuum step of a blank, which is the same stack with a layer of HfO₂, less this stack's.", "check_against_measurements": "This method missed its check: for six elements, differences between mean shifts were 0.32 V off, where 0.25 was allowed and predicting no change gives 0.44. That supports a large change's direction, and not its size. The other quantities are unchecked. No measured shift was compared for In. No measured shift was compared for Lu.", "limits": "There is no silicon channel, gate metal or fixed charge, and the layer was put at the interface by hand. The potentials have no explicit long-range electrostatics. PET-MAD's energies favour large dipoles more than r²SCAN's do, so it probably exaggerates differences between layers. The slab's free faces can set its gap. The melt's height is fixed by an assumed volume for each oxide, which the added thickness mostly repeats.", "note": "This is one small glass. Its step scatters from glass to glass by 0.6 to 1.2 V, depending on the layer, so only the mean of many is a prediction. A state's shares are as the DFT code divides it among the atoms, and another division would give other shares.", "zero_of_the_shifts": "The blank only adds HfO₂ to HfO₂, which should shift nothing, yet its vacuum step lies 0.26 ± 0.05 V from that of the stack with no layer, for an unknown cause. So the zero of these shifts is unsure by about that much, and those from the blank were mostly more negative than the measured ones. This layer's mean shift is negative from the blank and positive from the stack with no layer, so the calculation doesn't show which way it moves a threshold.", "threshold_shift_of_all_cells_V": {"mean": -0.205, "standard_error": 0.072, "cells": 127, "mean_from_the_stack_with_no_layer": 0.057}, "r2SCAN": {"vacuum_step_hafnia_less_silica_eV": -0.861, "slab_gap_eV": 3.207, "highest_filled_state_shares": {"Si": 0.0, "O": 0.95, "Hf": 0.05, "In": 0.0, "Lu": 0.0}, "lowest_empty_state_shares": {"Si": 0.04, "O": 0.55, "Hf": 0.04, "In": 0.36, "Lu": 0.01}, "threshold_shift_V": -0.387, "largest_force_left_eV_per_angstrom": 0.087, "dopants": {"In": {"effective_coordination_number": 4.47, "oxygen_bond_angstrom": 2.097, "share_of_its_oxygens_on_Si": 0.5, "share_of_its_oxygens_on_Hf": 0.54}, "Lu": {"effective_coordination_number": 5.67, "oxygen_bond_angstrom": 2.235, "share_of_its_oxygens_on_Si": 0.23, "share_of_its_oxygens_on_Hf": 0.69}}, "Si_O_Si_bridges": 41, "oxygens_on_one_Si": 14, "O_O_bonds": 0}, "structure_from_the_learned_potentials": {"cell_angstrom": [10.5, 10.5, 29.0], "elements": "Si O O O O O O Si O Si O O Si O Si Si O O O O O O O Si O Si Si Si O Si O O Si O Si O O O Si Si O O O O O O Si Si O O O O O O Si Si O O O O O Si Si O O O O Si O Si O Si Hf O O Hf O O Hf Hf Hf O O Hf O O Hf O O O O O O Hf Hf O O Hf O O O O O O O O Hf O O Hf O O Hf Hf O O Hf O O O O O O Hf O Hf O O O Hf O O O Hf Hf Hf Hf O O O O O Hf Hf O In O Lu In O O O In O O In O O In O O Lu In O", "tags": "11101010101011101001100101010110001111101001011000011100110100110100000121111222111222112121221211121112111222122122121122212111121221212121222211111111111111111111", "positions_angstrom": [[8.048, 5.969, 15.498], [2.206, 8.899, 12.354], [8.786, 6.308, 14.097], [4.388, 4.452, 6.313], [1.948, 6.833, 10.74], [7.135, 4.186, 6.246], [2.194, 2.57, 11.993], [8.097, 5.47, 6.621], [4.086, 4.772, 15.594], [2.338, 1.19, 6.057], [6.372, 1.084, 10.067], [5.652, 2.505, 7.69], [5.893, 7.238, 9.868], [7.186, 6.277, 10.131], [9.71, 7.407, 13.389], [0.326, 8.301, 8.682], [6.722, 8.606, 10.526], [5.387, 7.601, 8.291], [7.51, 8.94, 7.224], [1.781, 4.125, 19.673], [4.328, 3.915, 11.11], [2.685, 3.723, 8.025], [7.8, 0.941, 7.814], [0.756, 2.932, 11.268], [9.202, 10.196, 5.669], [5.399, 4.456, 14.669], [0.176, 9.542, 6.0], [1.43, 5.848, 11.883], [9.549, 5.746, 5.92], [3.659, 2.452, 11.297], [8.628, 10.227, 11.4], [5.148, 8.707, 6.029], [6.307, 1.23, 8.462], [0.181, 9.492, 7.614], [2.429, 8.417, 10.81], [5.29, 5.225, 13.216], [9.378, 8.311, 9.516], [4.796, 6.504, 10.886], [7.417, 4.88, 9.338], [5.132, 10.328, 6.285], [8.994, 7.731, 11.984], [1.743, 5.409, 6.085], [5.978, 4.854, 8.527], [0.635, 4.574, 11.361], [0.517, 6.892, 7.892], [3.451, 1.846, 9.793], [4.398, 5.312, 11.902], [0.481, 6.482, 6.318], [0.49, 7.967, 5.532], [2.345, 2.781, 5.6], [3.814, 0.568, 5.74], [3.902, 8.821, 10.312], [1.407, 8.96, 9.692], [10.026, 2.191, 11.941], [2.765, 4.144, 6.455], [6.256, 7.944, 6.96], [7.784, 3.597, 10.177], [4.518, 9.704, 13.225], [8.501, 5.274, 8.197], [5.457, 2.876, 14.481], [6.557, 0.323, 5.622], [7.849, 10.387, 6.553], [3.085, 9.092, 13.762], [0.643, 6.558, 13.132], [1.267, 0.123, 5.428], [0.951, 2.574, 9.686], [5.297, 0.058, 7.911], [2.272, 2.344, 8.77], [1.971, 1.234, 7.641], [5.749, 4.013, 7.136], [7.004, 6.656, 6.341], [8.484, 8.738, 10.809], [10.106, 2.397, 23.137], [2.059, 0.585, 19.935], [7.253, 5.91, 18.041], [0.815, 9.388, 19.309], [2.256, 9.392, 17.716], [3.708, 4.145, 23.564], [2.266, 7.644, 22.042], [4.857, 5.894, 23.13], [0.97, 2.167, 19.348], [4.782, 7.708, 19.758], [1.629, 4.377, 15.975], [10.104, 5.896, 23.146], [6.106, 5.895, 21.545], [6.148, 0.644, 23.511], [3.46, 4.32, 17.658], [9.917, 2.812, 18.028], [8.957, 7.647, 23.572], [1.973, 2.064, 17.576], [8.96, 0.653, 23.572], [4.517, 2.648, 17.599], [8.958, 4.144, 23.567], [4.855, 9.391, 23.136], [5.992, 9.422, 19.453], [0.856, 9.389, 21.56], [7.514, 9.306, 18.087], [8.642, 7.513, 18.337], [5.012, 8.966, 17.5], [0.899, 4.147, 23.51], [2.106, 6.198, 17.812], [4.582, 6.022, 17.813], [9.704, 5.6, 18.65], [3.384, 9.393, 21.748], [4.81, 0.575, 19.181], [10.479, 1.04, 15.224], [3.494, 7.719, 18.213], [8.635, 2.397, 21.748], [0.9, 0.646, 23.51], [7.521, 7.646, 22.038], [6.968, 9.674, 14.142], [3.708, 7.644, 23.563], [10.107, 9.395, 23.147], [5.854, 5.885, 19.468], [8.634, 9.398, 21.761], [3.38, 5.894, 21.747], [5.672, 0.96, 13.937], [0.863, 2.395, 21.555], [10.203, 8.843, 17.509], [7.224, 0.683, 19.92], [0.854, 5.899, 21.558], [3.387, 2.393, 21.754], [6.149, 4.151, 23.51], [5.773, 2.421, 19.34], [3.709, 0.642, 23.567], [6.699, 9.353, 16.1], [7.254, 4.136, 19.907], [4.647, 4.194, 19.518], [10.141, 0.551, 19.244], [7.522, 0.647, 22.044], [2.158, 7.737, 19.875], [8.633, 5.897, 21.757], [6.148, 7.641, 23.506], [0.917, 6.051, 19.446], [7.519, 4.147, 22.038], [8.349, 4.176, 18.071], [4.855, 2.394, 23.143], [7.329, 7.614, 19.932], [6.109, 2.401, 21.56], [10.124, 7.774, 19.736], [0.898, 7.646, 23.52], [6.109, 9.39, 21.553], [2.27, 4.144, 22.038], [2.272, 0.643, 22.039], [6.614, 5.263, 15.312], [8.466, 0.811, 18.092], [7.402, 1.539, 13.089], [3.745, 0.605, 17.315], [8.13, 1.84, 11.153], [2.439, 10.127, 14.84], [7.902, 7.47, 16.202], [5.289, 0.364, 15.81], [0.482, 2.753, 16.142], [10.044, 8.763, 14.22], [4.616, 1.442, 12.107], [0.726, 9.642, 15.906], [8.141, 0.246, 16.1], [3.159, 7.676, 14.587], [2.436, 5.82, 14.809], [2.864, 5.443, 12.62], [7.188, 2.493, 17.889], [8.862, 0.206, 13.943], [5.188, 10.121, 11.117], [8.92, 4.795, 16.208]]}, "structure_after_r2SCAN": {"cell_angstrom": [10.5, 10.5, 29.0], "elements": "Si O O O O O O Si O Si O O Si O Si Si O O O O O O O Si O Si Si Si O Si O O Si O Si O O O Si Si O O O O O O Si Si O O O O O O Si Si O O O O O Si Si O O O O Si O Si O Si Hf O O Hf O O Hf Hf Hf O O Hf O O Hf O O O O O O Hf Hf O O Hf O O O O O O O O Hf O O Hf O O Hf Hf O O Hf O O O O O O Hf O Hf O O O Hf O O O Hf Hf Hf Hf O O O O O Hf Hf O In O Lu In O O O In O O In O O In O O Lu In O", "tags": "11101010101011101001100101010110001111101001011000011100110100110100000121111222111222112121221211121112111222122122121122212111121221212121222211111111111111111111", "positions_angstrom": [[8.225, 6.08, 15.284], [2.39, 8.941, 12.293], [8.78, 6.456, 13.816], [4.388, 4.452, 6.313], [2.045, 6.814, 10.733], [7.135, 4.186, 6.246], [2.275, 2.56, 12.013], [8.097, 5.47, 6.621], [4.283, 4.862, 15.508], [2.338, 1.19, 6.057], [6.392, 1.122, 10.051], [5.652, 2.505, 7.69], [5.907, 7.279, 9.862], [7.183, 6.3, 10.126], [9.819, 7.534, 13.241], [0.326, 8.301, 8.682], [6.766, 8.651, 10.459], [5.387, 7.601, 8.291], [7.51, 8.94, 7.224], [2.284, 4.279, 19.242], [4.348, 3.98, 11.101], [2.685, 3.723, 8.025], [7.8, 0.941, 7.814], [0.843, 2.939, 11.311], [9.202, 10.196, 5.669], [5.573, 4.542, 14.567], [0.176, 9.542, 6.0], [1.547, 5.872, 11.932], [9.549, 5.746, 5.92], [3.721, 2.498, 11.276], [8.714, 10.329, 11.174], [5.148, 8.707, 6.029], [6.307, 1.23, 8.462], [0.181, 9.492, 7.614], [2.5, 8.404, 10.756], [5.467, 5.32, 13.125], [9.327, 8.305, 9.374], [4.812, 6.582, 10.882], [7.413, 4.915, 9.332], [5.132, 10.328, 6.285], [9.155, 7.883, 11.826], [1.743, 5.409, 6.085], [5.978, 4.854, 8.527], [0.745, 4.574, 11.448], [0.517, 6.892, 7.892], [3.479, 1.883, 9.775], [4.456, 5.376, 11.906], [0.481, 6.482, 6.318], [0.49, 7.967, 5.532], [2.345, 2.781, 5.6], [3.814, 0.568, 5.74], [3.924, 8.856, 10.163], [1.365, 8.934, 9.739], [10.121, 2.152, 11.962], [2.765, 4.144, 6.455], [6.256, 7.944, 6.96], [7.822, 3.644, 10.156], [4.793, 9.671, 13.068], [8.501, 5.274, 8.197], [5.601, 2.967, 14.348], [6.557, 0.323, 5.622], [7.849, 10.387, 6.553], [3.342, 9.171, 13.637], [0.732, 6.657, 13.095], [1.267, 0.123, 5.428], [0.976, 2.592, 9.714], [5.297, 0.058, 7.911], [2.272, 2.344, 8.77], [1.971, 1.234, 7.641], [5.749, 4.013, 7.136], [7.004, 6.656, 6.341], [8.514, 8.815, 10.678], [10.624, 2.537, 22.844], [2.524, 0.727, 19.64], [7.652, 6.041, 17.778], [1.27, 9.51, 19.037], [2.683, 9.511, 17.488], [4.227, 4.286, 23.27], [2.784, 7.784, 21.749], [5.375, 6.034, 22.837], [1.382, 2.262, 19.065], [5.254, 7.855, 19.512], [1.815, 4.477, 15.993], [10.623, 6.036, 22.852], [6.624, 6.035, 21.252], [6.666, 0.784, 23.218], [3.822, 4.373, 17.583], [10.305, 2.901, 17.774], [9.475, 7.787, 23.279], [2.336, 2.073, 17.298], [9.478, 0.793, 23.279], [4.884, 2.748, 17.445], [9.476, 4.285, 23.274], [5.373, 9.532, 22.842], [6.465, 9.54, 19.185], [1.374, 9.53, 21.267], [7.974, 9.454, 17.815], [9.067, 7.638, 18.051], [5.465, 9.056, 17.248], [1.418, 4.288, 23.217], [2.438, 6.507, 17.382], [4.912, 6.097, 17.678], [10.138, 5.724, 18.34], [3.902, 9.533, 21.455], [5.285, 0.677, 18.954], [10.842, 1.124, 14.908], [3.954, 7.868, 17.954], [9.154, 2.537, 21.455], [1.418, 0.786, 23.217], [8.04, 7.786, 21.745], [7.264, 9.83, 13.896], [4.226, 7.784, 23.269], [10.625, 9.536, 22.854], [6.289, 6.01, 19.221], [9.153, 9.538, 21.468], [3.898, 6.035, 21.454], [5.899, 1.077, 13.771], [1.381, 2.535, 21.261], [10.614, 8.947, 17.237], [7.717, 0.835, 19.635], [1.372, 6.039, 21.265], [3.905, 2.533, 21.46], [6.667, 4.291, 23.217], [6.243, 2.533, 19.095], [4.227, 0.782, 23.273], [7.096, 9.494, 15.842], [7.748, 4.264, 19.625], [5.121, 4.291, 19.355], [10.588, 0.652, 18.968], [8.041, 0.787, 21.751], [2.631, 7.84, 19.594], [9.152, 6.038, 21.464], [6.666, 7.781, 23.213], [1.345, 6.215, 19.108], [8.038, 4.288, 21.745], [8.766, 4.303, 17.77], [5.373, 2.534, 22.85], [7.81, 7.752, 19.652], [6.627, 2.541, 21.267], [10.585, 7.885, 19.45], [1.417, 7.787, 23.227], [6.627, 9.53, 21.26], [2.789, 4.284, 21.744], [2.79, 0.783, 21.746], [6.812, 5.315, 15.227], [8.903, 0.96, 17.799], [7.588, 1.732, 12.967], [4.123, 0.712, 17.135], [8.232, 1.892, 11.022], [2.778, 10.306, 14.647], [8.187, 7.598, 15.967], [5.641, 0.48, 15.636], [0.89, 2.76, 15.865], [10.212, 8.891, 14.044], [4.69, 1.487, 12.058], [1.046, 9.741, 15.614], [8.515, 0.412, 15.816], [3.357, 7.816, 14.55], [2.598, 6.034, 15.028], [2.973, 5.517, 12.689], [7.584, 2.639, 17.586], [9.169, 0.422, 13.669], [5.202, 10.145, 11.02], [9.225, 4.972, 15.914]]}, "run_times": ["melt and quench of 2 cells with the learned potential PET-MAD, 64 runs (164 atoms): 2,206 to 5,253 s each on 4 vCPUs (AMD EPYC, Intel Xeon).", "r²SCAN relaxation, 128 runs (164 atoms): 121 to 874 s each on 16 vCPUs (AMD EPYC, Intel Xeon).", "HSE06 single point, 4 runs (164 atoms): 380 to 559 s each on 16 vCPUs (AMD EPYC)."]}